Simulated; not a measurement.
{"formula": "Sr2SnTe2S2", "space_group": "P2_1/m", "property": "Mössbauer parameters", "of": {"nucleus": "119Sn"}, "method": {"name": "r²SCAN+rVV10", "program": "dft", "known_error": "In our tests its isomer shifts missed 27 measured ones by 0.12 mm/s on average, and its splittings were typically a quarter off, and too large for tin(II)."}, "notes": ["The parameters are for atoms at rest. Velocities are for the γ ray of 23.87 keV. The splitting has the sign of eQVzz, for the excited level's tabulated quadrupole moment Q of −132 mb (Stone, IAEA, INDC(NDS)-0833, 2021).", "The isomer shift is against CaSnO₃ or SnO₂, from the density at the nucleus by a straight line that is fitted to the measured shifts of 27 sites. How well it ranks similar crystals hasn't been tested.", "Spin–orbit coupling is left out, which can move the gradients at and beside Sn and Te. In our tests it moved some heavy elements' by next to nothing, and Bi's in Bi₂Se₃ by over half.", "The remaining notes are on the crystal's structure and ground state.", "Without spin–orbit coupling, a narrow gap in r²SCAN+rVV10 of a compound of Sb, Te, Hg or Tl can be too wide as well as too narrow."], "caution": "The crystal's structure or ground state is in some doubt; see the notes after the results.", "structure": {"cell": {"a": 7.359, "b": 6.994, "c": 8.563, "beta": 106.45}, "sites": [["Sr", "2e", 0.2117, 0.25, 0.0574], ["Sr", "2e", 0.1758, 0.25, 0.5411], ["Sn", "2e", 0.7519, 0.25, 0.1825], ["Te", "2e", 0.5975, 0.25, 0.4313], ["Te", "2e", 0.5726, 0.25, 0.8619], ["S", "4f", 0.012, 0.4976, 0.7614]], "relaxed_in": "r²SCAN+rVV10", "starting_structure": "a guess, made by putting other elements into a known structure and scaling its cell"}, "values": {"sites": {"Sn": {"isomer_shift_mm_per_s": 1.56, "quadrupole_splitting_mm_per_s": -0.45, "Vzz_1e21_V_per_m2": 5.28, "asymmetry": 0.36, "Vzz_axis": "along b"}}}, "ground_state": {"method": "r²SCAN+rVV10", "program": "dft", "energy_above_hull_meV_per_atom": 85, "magnetic_order": "none"}, "notes_on_the_results": {"notes": ["By Löwdin's projections, Sn's valence shell holds 1.21 s and 2.20 p electrons, of which the p orbital along the axis of Vzz holds 0.68 electrons, and the two across it 0.76 each on average. These counts move charge from anions to cations, so they compare only between sites with like neighbours, and to about 0.03 electron. In our tests an imbalance of under 0.2 electron followed the gradient poorly. In a few test crystals an s electron was worth about +3.6 mm/s of shift, and a p electron −0.4.", "The remaining notes are on the crystal's structure and ground state.", "The crystal's relaxation moved far from the starting structure."]}, "run_times": {"this_property": ["r²SCAN+rVV10 single point with electric field gradients (14 atoms, 96 k-points): 16 s on 16 vCPUs (AMD EPYC).", "r²SCAN+rVV10 single point (14 atoms, 96 k-points): 16 s on 16 vCPUs (AMD EPYC).", "Together these used 8.5 vCPU-minutes."]}}